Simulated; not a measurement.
{"formula": "CaNpCl6", "space_group": "C2/m", "property": "band gap", "method": {"name": "HSE06, without phonons or spin–orbit coupling", "program": "dft", "known_error": "We have no test on such magnets, and in our tests on four magnetic dioxides of actinides HSE06 missed the measured gap by 0.3 eV on average."}, "notes": ["Whether the gap is direct is judged in the zone of the magnetic cell, which is twice as large as the crystal's primitive cell and folds its bands.", "Spin–orbit coupling, which is left out, splits a partly filled f shell, and may change this gap markedly.", "The remaining notes are on the crystal's structure and ground state.", "A partly filled 5f shell has several states in r²SCAN, and a calculation can end in one that is up to 0.1 eV per atom above the lowest, with another gap and another ranking of the magnetic orders.", "The ground state's moments on neptunium are the spins alone, without the orbital moments that spin–orbit coupling brings. The real moments on neptunium, and their order, may be quite different, or they may vanish.", "r²SCAN puts the filled 5f levels of neptunium too high and the empty ones too low, so the real gap may be much wider than r²SCAN's, as it was by 1.5 to 2 eV in our tests of three dioxides.", "r²SCAN+rVV10 can choose the wrong magnetic order, or give one to a crystal that really has none."], "caution": "The crystal's structure or ground state is in some doubt; see the notes after the results.", "values": {"band_gap_eV": 3.56, "gap_type": "direct", "least_direct_gap_eV": 3.56, "band_gap_with_spin_orbit_eV": null}, "structure": {"cell": {"a": 6.673, "b": 10.892, "c": 6.647, "beta": 105.91}, "sites": [["Ca", "2a", 0, 0, 0], ["Np", "2d", 0, 0.5, 0.5], ["Cl", "4i", 0.2471, 0, 0.7358], ["Cl", "8j", 0.2343, 0.3374, 0.7453]], "relaxed_in": "r²SCAN+rVV10", "starting_structure": "a calculated one from the Alexandria database"}, "ground_state": {"method": "r²SCAN+rVV10", "program": "dft", "energy_above_hull_meV_per_atom": 15, "band_gap_eV": 1.75, "band_gap_with_spin_orbit_eV": 1.63, "magnetic_order": "antiferromagnetic"}, "notes_on_the_results": {"notes": ["HSE06 with spin–orbit coupling isn't set up here for magnets. The change that the coupling makes in r²SCAN+rVV10 would leave a gap of 3.44 eV, but what it does to this partly filled shell there needn't hold in HSE06.", "The remaining notes are on the crystal's structure and ground state.", "Another structure of this formula, one from Alexandria in space group R-3, lies 15 meV per atom below the crystal."]}, "run_times": {"this_property": ["HSE06 single point with band energies, 2 runs (16 atoms, 18 k-points, bands at 8 k-points, spin-polarised): 8.4 to 8.5 min each on 16 vCPUs.", "PBEsol+U single point, 2 runs (16 atoms, 8 k-points, spin-polarised): 13 s to 2.3 min each on 4 vCPUs (Intel Xeon).", "PBEsol+U search for the lowest filling of the orbitals (16 atoms, 8 k-points, spin-polarised, light settings): 3.7 min on 4 vCPUs (Intel Xeon).", "Together these used 4.9 vCPU-hours."]}}